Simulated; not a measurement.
{"formula": "SrSiP2", "space_group": "I-42d", "property": "piezoelectric response", "method": {"name": "r²SCAN, from the Berry phases and stresses of strained cells, the Born charges and the vibrations at Γ, at 0 K", "program": "dft", "known_error": "In our tests of r²SCAN on three crystals like wurtzite, d₃₃ was 2 to 20% from the measured one, and a soft crystal's coefficients, or those whose electrons' and atoms' parts largely cancel, can be much further off."}, "notes": ["The coefficients are the independent ones of one domain, in Voigt's notation, with x along a and y in the plane of a and b. e is for a held strain, and d for a free crystal. Both change sign in the inverted crystal.", "The remaining notes are on the crystal's structure and ground state.", "The gap in r²SCAN is typically 20 to 30% too narrow, by our tests."], "structure": {"cell": {"a": 6.85, "c": 7.84}, "sites": [["Sr", "4a", 0, 0, 0], ["Si", "4b", 0, 0, 0.5], ["P", "8d", 0.3424, 0.25, 0.125]], "relaxed_in": "r²SCAN", "starting_structure": "a calculated one from the Alexandria database"}, "values": {"largest_longitudinal_e_C_per_m2": 0.9, "largest_longitudinal_d_pC_per_N": 18.4, "largest_shear_d_pC_per_N": 72.2, "size_of_hydrostatic_d_pC_per_N": 0.0, "largest_longitudinal_g_mV_m_per_N": 108, "largest_thickness_coupling_k2_percent": 6.2, "largest_shear_thickness_coupling_k2_percent": 21.2, "largest_clamped_film_e31f_C_per_m2": 1.94, "largest_harvesting_figure_GPa": 22.5, "e_C_per_m2": {"e14": 0.35, "e36": 1.65}, "d_pC_per_N": {"d14": 11.6, "d36": 72.2}, "elastic_constants_GPa": {"C11": 144, "C12": 53.9, "C13": 38.0, "C33": 58.6, "C44": 29.9, "C66": 22.9}}, "ground_state": {"method": "r²SCAN", "program": "dft", "energy_above_hull_meV_per_atom": 15, "magnetic_order": "none"}, "notes_on_the_results": {"notes": ["The longitudinal e is largest in size along (x, y, z) = (0.58, 0.58, 0.58), at +0.90 C/m². Of that, −0.34 comes from the electrons with the atoms held, and +1.24 from the atoms' shifts.", "A plate's most nearly longitudinal thickness vibration has a coupling k² of up to 6.2%, with the plate's normal along (x, y, z) = (0.53, 0.53, 0.66). Along it, the static permittivity with the cell held is 15.9, and the stiffness against stretching is 98 GPa. A shear thickness vibration's k² is up to 21.2%, with the normal along (x, y, z) = (0.75, 0.00, 0.66). Its motion is along (x, y, z) = (0.00, 1.00, 0.00), with an e of 0.99 C/m² in size and a stiffness at zero field of 25.9 GPa. The static permittivity along that normal is 15.9.", "In a film that its substrate holds in the plane, the transverse coefficient e₃₁,f, which is the charge on its faces for a stretch in the plane, is up to 1.94 C/m² in size, with the film's normal along (x, y, z) = (0.41, 0.41, 0.82). With that normal, e₃₁,f is −1.94 C/m² for a stretch along (x, y, z) = (0.71, −0.71, 0.00), against +0.29 for one across that. Of the −1.94, +0.36 comes from the electrons with the atoms held, and −2.30 from the atoms' shifts, to which the vibration at 87 cm⁻¹ (51% Sr, 34% P and 16% Si, by kinetic energy) gives −1.49. The harvesting figure e₃₁,f²/ε is up to 22.5 GPa, with the normal along (x, y, z) = (0.44, 0.44, 0.79), where e₃₁,f is 1.93 C/m² in size and the film's relative permittivity is 18.8.", "In size, the largest longitudinal d is 18.4 pC/N, along (x, y, z) = (0.58, 0.58, 0.58). The largest voltage coefficient g of a plate with electrodes on its faces, which is d over the free crystal's permittivity, both along its normal, is 108 mV m/N, along (x, y, z) = (0.62, 0.62, 0.47). The largest shear coefficient of any cut is 72.2 pC/N in size, with the field along c, and the shear in the plane normal to the field. The crystal isn't polar, so an equal pressure on all sides gives no polarisation.", "The remaining notes are on the crystal's structure and ground state.", "The crystal lies 15 meV per atom above another structure of this formula, one from Alexandria in space group C2/c."]}, "run_times": {"this_property": ["r²SCAN DFPT Γ-point phonons, permittivity and Born charges with their ground state (8 atoms, 5×5×5 k-mesh, further k-points of its own for the field's response): 13 s on 16 vCPUs (AMD EPYC).", "r²SCAN single point with Berry-phase polarisation, 5 runs (8 atoms, 6×6×6 k-mesh): 14 to 25 s each on 4 vCPUs (Intel Xeon), summing to 1.7 min.", "Together these used 10 vCPU-minutes."]}}